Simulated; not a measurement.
{"formula": "CuAlO2", "space_group": "R-3m", "property": "the electronic and static permittivities, Born charges and optical vibrations at Γ", "method": {"name": "the dielectric response, starting from the crystal as relaxed in PBE+D3", "program": "our DFT code", "run_in": "PBE+D3", "as_run": ["Our DFT code calculated the response to a field and the vibrations at Γ by perturbation theory in PBE+D3, for the relaxed crystal."], "by_quantity": ["birefringence: PBE+D3, of the electrons alone, at long wavelengths; in size", "refractive index: PBE+D3, of the electrons alone, at long wavelengths"], "in_general": "Perturbation theory gives the electronic permittivity and, except in most magnets, the Born charges. Where it can't take the ground state's functional, another stands in. Harmonic vibrations give the ions' part. Against measurements, r²SCAN's electronic permittivity was typically 5% off (HSE06's 2%), at worst 31% high or 66% low, and the top frequency 3%. Across 120 crystals, r²SCAN's static permittivity was typically 4% off below 20, and 21% above. Our DFT code gives the electrons' response and force constants. A repeat uses VASP. Our own scripts take slopes where runs give only forces or Berry phases, impose symmetry and sum rules, find the modes, and apply Gonze and Lee's formulas."}, "notes": ["Our DFT code calculated the response to a field and the vibrations at Γ by perturbation theory in PBE+D3, for the relaxed crystal."], "structure": {"cell": {"a": 2.851, "c": 17.02}, "sites": [["Cu", "3a", 0, 0, 0], ["Al", "3b", 0, 0, 0.5], ["O", "6c", 0, 0, 0.1097]], "relaxed_in": "PBE+D3", "starting_structure": "a calculated one from the Materials Project"}, "values": {"electronic_permittivity": 5.65, "static_permittivity": 9.6, "refractive_index": 2.376, "birefringence": 0.343, "lowest_optical_vibration_at_Γ_in_cm⁻¹": 151, "highest_vibration_at_Γ_without_the_longitudinal_shift_in_cm⁻¹": 750, "highest_vibration_at_Γ_with_the_longitudinal_shift_in_cm⁻¹": 854}, "notes_on_the_results": {"notes": ["Electronic permittivity ε∞, with the ions held: 6.18 in the plane of a and b and 4.59 along c, with a mean of 5.65. Well below the gap and above the vibrations, the mean gives a refractive index of 2.376, and the birefringence is 0.343, with the lower index for a field along c.", "Born charges in e, as means over directions: Cu +1.08 (principal values +0.85, +0.85 and +1.54), Al +3.04, O −2.06.", "Static permittivity, with the ions free and the cell held: 10.8 in the plane of a and b and 7.22 along c, with a mean of 9.60. Of the 3.96 that the ions add to the mean, 2.78 comes from the vibration at 498 cm⁻¹ (kinetic energy 51% O and 49% Al) and 0.88 from that at 681 cm⁻¹ (63% O and 34% Al). The lowest vibration that adds 0.1 or more is at 151 cm⁻¹ (48% Cu, 29% Al and 23% O), and adds 0.30. The polar vibrations' mean frequency, weighted by what each adds and taken over inverse squares, is 388 cm⁻¹.", "Optical vibrations at Γ, without the longitudinal shift, in cm⁻¹: 151* (×2), 414 (×2), 457*, 498* (×2), 681*, 750. Those marked * are infrared-active. The lowest one's kinetic energy is 48% Cu, 29% Al and 23% O, and the highest one's 100% O. With the field that a long polar wave brings, the highest frequency in any direction is 854 cm⁻¹, and that vibration's kinetic energy is 63% O and 33% Al."]}, "run_times": {"this_calculation": ["Our DFT code, PBE+D3 DFPT Γ-point phonons, permittivity and Born charges with their ground state (4 atoms, 432 k-points, 576-point k-mesh for the field's response in a reduced basis): 97 s on 4 vCPUs (Intel Xeon)."]}}